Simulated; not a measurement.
{"formula": "ZnAlAsSe", "space_group": "R3m", "property": "vacancy", "of": {"defect": "As vacancy", "ends_as": "Zn on As's site beside a vacancy of Zn", "charge": 0}, "method": {"name": "r²SCAN supercell, relaxed in a fixed cell", "program": "dft", "known_error": "In 25 pure metals the vacancy's energy was 0.3 eV from the measured one on average and up to 1.1 eV off, and five vacancies other than O's in compounds with a gap were 0.2 to 1.1 eV too low; no alloy or metallic compound was checked, and of magnetic compounds only two oxides, whose O vacancies were 0.3 and 0.9 eV too high."}, "notes": ["It is in a supercell of 64 atoms that repeats every 11.3 Å.", "In the compound the chemical potential of As is at most its element's, and wherever it is lower, the vacancy costs less by as much.", "Only the neutral defect was calculated, though in a crystal with a gap a charged one may cost less.", "The remaining notes are on the crystal's structure and ground state.", "The gap in r²SCAN is typically 20 to 30% too narrow, by our tests."], "structure": {"cell": {"a": 4.011, "c": 19.629}, "sites": [["Zn", "3a", 0, 0, 0], ["Al", "3a", 0, 0, 0.496], ["As", "3a", 0, 0, 0.1234], ["Se", "3a", 0, 0, 0.6205]], "relaxed_in": "r²SCAN", "starting_structure": "a calculated one, made by putting other elements into a structure from the Materials Project or the Crystallography Open Database and relaxing it with the learned potential PET-OMat"}, "values": {"formation_energy_with_its_atom_put_in_its_element_eV": 4.52, "the_same_with_no_atom_moved_eV": 5.09, "element_as": "black As (space group Cmce, not its usual form)", "change_of_net_moment_muB": 1.0}, "ground_state": {"method": "r²SCAN", "program": "dft", "energy_above_hull_meV_per_atom": 1, "magnetic_order": "none"}, "notes_on_the_results": {"notes": ["Relaxing moves the nearest atoms: 1 Zn by 2.17 Å inwards; 3 Al by 0.16 Å outwards. One Zn atom moves into the empty site and leaves its own, so the defect is an antisite beside a vacancy of Zn. The distances that shorten by 0.4 Å or more, to under 3.6 Å, are 3 Al–Zn from 3.94 to 2.69 Å.", "The crystal's gap in r²SCAN is 2.00 eV, and the vacancy leaves 1.0 electrons in it, about 0.7 eV above the valence band, and 1.0 empty states in it, about 0.8 eV above the valence band, and 2.0 empty states in it, about 1.3 eV above the valence band.", "A learned potential (PET-OMat) gave DFT its first guess. It also pushed the atoms around this vacancy to look for other minima, and the lowest that it reached in that way led DFT to a higher form. From the undistorted crystal, DFT reached the same energy. Also relaxed: the same site from a pushed guess, 0.22 eV higher (its largest move is Zn's 0.56 Å and its highest filled level lies about 1.5 eV above the valence band)."]}, "run_times": {"this_property": ["The learned potential PET-OMat, relaxations of a supercell with a vacancy (63 atoms, 1 defect position): 49 s on 16 vCPUs (AMD EPYC).", "r²SCAN relaxation in a fixed cell, 7 runs (4 k-points): from 12 s (63 atoms, 5 steps) to 38 s (63 atoms, 14 steps) on 16 vCPUs (AMD EPYC), summing to 2.9 min.", "r²SCAN single point, 8 runs (63 atoms, spin-polarised): from 16 s (4 k-points) to 59 s (3×3×3 k-mesh) on 16 vCPUs (AMD EPYC), summing to 3.2 min.", "r²SCAN single point, 2 runs (4 atoms): 8 s (432 k-points) and 14 s (64 k-points) on 4 vCPUs (AMD EPYC).", "Together these used 1.8 vCPU-hours.", "Its runs, timed or not, include those on the perfect crystal, but not any shared ones behind its element's energy."]}}